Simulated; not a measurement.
{"formula": "YScPtAu", "space_group": "F-43m", "property": "orbital make-up of the electronic states", "method": {"name": "r²SCAN, with Löwdin's projections of the states", "program": "our DFT code", "known_error": "In our tests on 61 crystals, our DFT code and VASP agreed within 0.05 eV on a centre and 1 point on a share nine times in ten, but another choice of orbitals often changes a share by 10 to 60% of itself, and typically moves a centre by 0.1 eV, or by 0.3 for an early metal's d and 0.7 for a metal's p."}, "notes": ["Our DFT code projects the states on free atoms' orbitals, made orthogonal by Löwdin's method, and our own script averages over energy, so counts and shares are approximate.", "A shell's centre is the mean energy of the middle 80% of its filled states, over all its element's atoms, and its marks are the means around their 10% and 90% points. Its count includes its share of the bonds, so a formally empty shell has one too.", "Energies are from the Fermi level, and states are counted down to −12 eV, or −17 for Y 4d and Sc 3d. A shell may have gaps between its marks, so its centre is a mean and needn't be a level. Weight in a distant band can pull a mark far out, and the centre too.", "Densities of states are of both spins, and are converged to about 5%, except beside narrow peaks and in dips. Those at the Fermi level are averaged over about 0.1 eV, so beside a steep edge they take in its tail.", "The rest of the states lies in shells that aren't named, such as most elements' outer s, or in no orbital, as between the atoms. Most metals' empty p shells aren't projected on, so their neighbours' counts and shares take in part of that weight.", "The d shells of Y and Sc are wide enough to take in part of the neighbours' states, so their weight in the filled states and at the Fermi level can be too high.", "These states are calculated without spin–orbit coupling, which would split Au 5d and Pt 5d."], "values": {"filled_shells": {"Y 4d": {"electrons_per_atom": 2.2, "centre_eV": -3.01, "lower_mark_eV": -5.7, "upper_mark_eV": -0.4}, "Sc 3d": {"electrons_per_atom": 1.7, "centre_eV": -2.48, "lower_mark_eV": -5.5, "upper_mark_eV": -0.3}, "Pt 5d": {"electrons_per_atom": 9.0, "centre_eV": -3.43, "lower_mark_eV": -4.5, "upper_mark_eV": -2.4}, "Au 5d": {"electrons_per_atom": 9.6, "centre_eV": -5.3, "lower_mark_eV": -5.7, "upper_mark_eV": -4.0}}, "states_at_the_fermi_level_per_eV_per_atom": 0.65, "mean_states_per_eV_per_atom_in_ranges_from_the_fermi_level": {"−1.5 to 0 eV": 0.47, "−0.3 to 0 eV": 0.61, "0 to 0.3 eV": 0.63, "0 to 1.5 eV": 1.07}, "shares_at_the_fermi_level_percent": {"Sc 3d": 29, "Y 4d": 24, "Pt 5d": 10, "Au 5d": 4, "the rest": 33}, "states_at_the_fermi_level_per_eV_per_atom_of_its_element": {"Y 4d": 0.61, "Sc 3d": 0.76, "Pt 5d": 0.25, "Au 5d": 0.1}}, "structure": {"cell": {"a": 6.879}, "sites": [["Y", "4a", 0, 0, 0], ["Sc", "4b", 0.5, 0.5, 0.5], ["Pt", "4c", 0.25, 0.25, 0.25], ["Au", "4d", 0.75, 0.75, 0.75]], "relaxed_in": "r²SCAN", "starting_structure": "a calculated one from the Alexandria database"}, "ground_state": {"method": "r²SCAN", "program": "our DFT code", "energy_above_hull_meV_per_atom": 92, "magnetic_order": "none"}, "notes_on_the_results": {"notes": ["Within 1.5 eV of the Fermi level the density of states, per eV and atom and averaged over about 0.1 eV, is highest (1.60) at +1.10 eV. Within 1.5 eV of the Fermi level it is lowest (0.22) at the lower end of that range."]}, "run_times": {"this_property": ["Our DFT code, r²SCAN single point with density of states (4 atoms, 9×9×9 k-mesh, 17×17×17 k-mesh for the density of states): 19 s on 4 vCPUs (Intel Xeon)."]}}